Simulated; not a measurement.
{"formula": "LaMgMnSi2", "space_group": "I-4m2", "property": "electric field gradients and quadrupole couplings", "method": {"name": "r²SCAN", "program": "dft", "known_error": "In our tests on 74 crystals, none a known magnet or with a U, 83 quadrupole couplings lay typically 10% from the measured ones, but small ones can be far off, and in four salts with nearly degenerate d orbitals Fe's Mössbauer splittings were mostly 1.6 to 3 times too large."}, "notes": ["The gradients are for atoms at rest. Vzz is the tensor's principal value of largest size. A coupling is the size of eQVzz/h, for the isotope's tabulated quadrupole moment Q (Stone, IAEA, INDC(NDS)-0833, 2021).", "The gradients are those of the magnetic state, whose order, uneven filling of the orbitals or slight distortion can give a site a gradient or an asymmetry that the structure's symmetry forbids. Where it makes a site's atoms differ, the largest is given. An NQR line leaves out the hyperfine field of that order, which would split it.", "The remaining notes are on the crystal's structure and ground state.", "r²SCAN can give a metal moments that are too large, or that the real one lacks, and can choose the wrong order."], "caution": "Some of these results are doubtful; see the notes after them.", "structure": {"cell": {"a": 4.26, "c": 10.998}, "sites": [["La", "2a", 0, 0, 0], ["Mg", "2c", 0, 0.5, 0.25], ["Mn", "2d", 0, 0.5, 0.75], ["Si", "4e", 0, 0, 0.3889]], "relaxed_in": "r²SCAN", "starting_structure": "a calculated one from the Open Quantum Materials Database"}, "values": {"sites": {"La": {"Vzz_1e21_V_per_m2": 2.34, "asymmetry": 0.0, "isotope": "139La", "quadrupole_coupling_size_MHz": 11.6, "highest_NQR_line_MHz": 2.49}, "Mg": {"Vzz_1e21_V_per_m2": -0.18, "asymmetry": 0.0, "isotope": "25Mg", "quadrupole_coupling_size_MHz": 0.882, "highest_NQR_line_MHz": 0.264}, "Mn": {"Vzz_1e21_V_per_m2": -1.91, "asymmetry": 0.0, "Vzz_axis": "along c", "isotope": "55Mn", "quadrupole_coupling_size_MHz": 15.2, "highest_NQR_line_MHz": 4.56}, "Si": {"Vzz_1e21_V_per_m2": 2.93, "asymmetry": 0.1}}}, "ground_state": {"method": "r²SCAN", "program": "dft", "energy_above_hull_meV_per_atom": 21, "magnetic_order": "ferromagnetic"}, "notes_on_the_results": {"notes": ["By Löwdin's projections, Mn's d orbitals hold 5.58 electrons, and dxy + dx²−y² − (dxz + dyz)/2 − dz² is 0.00, with z along the axis of Vzz. These counts move charge from anions to cations, so they compare only between sites with like neighbours, and to about 0.03 electron. A positive imbalance makes Vzz more positive, but uneven p orbitals, which aren't counted, often outweigh it.", "At La, Mg and Si, a coarser mesh of k-points may change the gradient by up to a quarter, or by 0.04 × 10²¹ V/m² where it is small."]}, "run_times": {"this_property": ["r²SCAN single point with electric field gradients (5 atoms, 4,000 k-points, spin-polarised): 41 s on 16 vCPUs (AMD EPYC).", "r²SCAN single point with electric field gradients (5 atoms, 1,944 k-points, spin-polarised): 89 s on 4 vCPUs (Intel Xeon).", "r²SCAN single point (5 atoms, 864 k-points, spin-polarised): 57 s on 4 vCPUs (Intel Xeon).", "Together these used 21 vCPU-minutes."]}}